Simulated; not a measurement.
{"formula": "LaRhAl4Si2", "space_group": "P4/mmm", "property": "relaxed structure and formation energy", "method": {"name": "r²SCAN", "program": "our DFT code", "known_error": "On alloys and other crystals with few anions or none in our tests, it missed measured formation enthalpies by 0.05 eV per atom and volumes by 1.5% on average. Its competing phases and elements may have used any of our builds. Put on one zero, their energies agreed within 0.13 meV per atom in nine of ten, but about one magnetic run in fifty ended in another state."}, "notes": ["A learned potential took the relaxation's first steps, and DFT finished it. No distortion of lower symmetry was looked for, except any that an order of spins or orbitals brings, so the crystal may be unstable against one.", "The hull is built from a list of measured and predicted phases of these elements, in the same method. Most of those were relaxed by a learned potential and then loosely by DFT, which in a few left the potential's cell as it was.", "In our tests the cohesive energies of 22 transition metals missed by 0.4 eV per atom on average, and a compound carries its elements' errors in proportion.", "The states at the Fermi level are averaged over about 0.1 eV.", "The formation energy is relative to double hcp La, fcc Rh, fcc Al and diamond Si.", "Our list of phases has no other structure of this formula, so none was compared."], "values": {"formation_energy_eV_per_atom": -0.681, "energy_above_hull_meV_per_atom": 0, "cohesive_energy_eV_per_atom": 4.82, "band_gap_eV": 0.0, "states_at_fermi_level_per_eV_per_atom": 0.31, "unenhanced_sommerfeld_coefficient_mJ_per_K2_per_mol_of_atoms": 0.72, "density_g_per_cm3": 4.64, "volume_Å3_per_atom": 18.14, "magnetic_order": "none", "dimensions_of_bonding": 3, "is_polar": false, "nearest_neighbours_Å": {"Si–Si": 2.32, "Rh–Al": 2.51, "La–Si": 3.22}, "neighbours": {"La": "8 Si at 3.22 Å and 8 Al at 3.42 Å", "Rh": "8 Al at 2.51 Å [cube]", "Al": "2 Rh at 2.51 Å, 2 Si at 2.62 Å, 5 Al (1 at 2.67 and 4 at 3.00 Å) and 2 La at 3.42 Å", "Si": "1 Si at 2.32 Å, 4 Al at 2.62 Å and 4 La at 3.22 Å"}, "lowest_mixture_of_other_formulas": [{"formula": "Rh2Al5", "space_group": "P6_3/mmc", "share_of_atoms": 0.438, "formation_energy_eV_per_atom": -0.797, "structure_is_from": "the Materials Project"}, {"formula": "LaAl2Si2", "space_group": "P-3m1", "share_of_atoms": 0.312, "formation_energy_eV_per_atom": -0.459, "structure_is_from": "the Materials Project"}, {"formula": "LaAlSi2", "space_group": "P-3m1", "share_of_atoms": 0.25, "formation_energy_eV_per_atom": -0.564, "structure_is_from": "the Materials Project"}], "energy_above_that_mixture_meV_per_atom": -48}, "structure": {"cell": {"a": 4.247, "c": 8.045}, "sites": [["La", "1a", 0, 0, 0], ["Rh", "1b", 0, 0, 0.5], ["Al", "4i", 0, 0.5, 0.3339], ["Si", "2h", 0.5, 0.5, 0.144]], "relaxed_in": "r²SCAN", "before_relaxation": {"source": "a calculated one, made by putting other elements into a structure from the Materials Project or the Crystallography Open Database and relaxing it with the learned potential PET-OMat", "space_group": "P4/mmm", "cell": {"a": 4.256, "c": 8.146}, "sites": [["La", "1a", 0, 0, 0], ["Rh", "1b", 0, 0, 0.5], ["Al", "4i", 0, 0.5, 0.3329], ["Si", "2h", 0.5, 0.5, 0.1434]]}}, "repeats": [{"of": "relaxation and ground state", "report": ["VASP relaxed LaRhAl₄Si₂ again in r²SCAN, from our DFT code's structure but with its own starting spins, with VASP's own PAW files and energies of the elements. Our DFT code's values are in brackets.", "It has space group P4/mmm, with a = 4.252 Å (4.247 Å), c = 8.013 Å (8.045 Å), and no atom shifted by more than 0.006 Å within the cell.", "Formation energy: −0.681 eV per atom (−0.681).", "Volume: 18.11 Å³ per atom (18.14).", "Gap: 0.00 eV (0.00)."], "run_times": {"this_calculation": ["The learned potential PET-OMat, finite-difference Hessian to precondition DFT's relaxation (8 atoms): 9 s on 4 vCPUs (AMD EPYC)."]}}], "notes_on_the_results": {"notes": ["The relaxed crystal is itself among the listed phases, one built by analogy with a form of CeRhAl₄Si₂.", "No moments survive from a start with parallel spins."]}, "run_times": {"relaxation_and_ground_state": ["The learned potential PET-MAD, first guess at the structure, which DFT may not use (8 atoms): 12 s on 4 vCPUs (Intel Xeon).", "Our DFT code, r²SCAN single point, 4 runs (8 atoms): from 6 s (192 k-points, light settings) to 10 s (192 k-points, spin-polarised, light settings) on 4 vCPUs (AMD EPYC), summing to 35 s.", "Our DFT code, r²SCAN relaxation (8 atoms, 294 k-points, 6 steps): 13 s on 4 vCPUs (AMD EPYC).", "Our DFT code, r²SCAN relaxation (8 atoms, 576 k-points, 4 steps): 9 s on 16 vCPUs (AMD EPYC).", "Our DFT code, r²SCAN single point with band energies (8 atoms, 294 k-points, bands at 160 k-points): 12 s on 4 vCPUs (AMD EPYC).", "Together these used 7.2 vCPU-minutes."]}}